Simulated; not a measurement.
{"formula": "MnBC5O5Cl2", "space_group": "Fdd2", "property": "spin–orbit splittings at the band edges", "method": {"name": "r²SCAN with spin–orbit coupling", "program": "dft", "known_error": "In our tests on 11 semiconductors with no atom heavier than tellurium, r²SCAN's split-off energies were typically 5% under the measured ones (in Carrier and Wei, arXiv:cond-mat/0403409), while its gaps are usually too narrow, and its spin splittings have had only one test against measurement (Sakano et al., arXiv:1205.3005)."}, "notes": ["The bands, and so the gap, were made self-consistent with spin–orbit coupling, with no atom moved.", "Coordinates of k are in the reciprocal axes of the conventional cell.", "The remaining notes are on the crystal's structure and ground state.", "In our tests on oxides, the gap in r²SCAN with a U missed measured ones by 0.5 eV on average, and was about as often too wide as too narrow."], "structure": {"cell": {"a": 6.55, "b": 23.412, "c": 11.868}, "sites": [["Mn", "8a", 0, 0, 0], ["B", "8a", 0, 0, 0.1766], ["C", "8a", 0, 0, 0.8453], ["C", "16b", 0.0016, 0.2152, 0.2702], ["C", "16b", 0.1231, 0.071, 0.0064], ["O", "8a", 0, 0, 0.7492], ["O", "16b", 0.0549, 0.3652, 0.2621], ["O", "16b", 0.1004, 0.0572, 0.538], ["Cl", "16b", 0.0208, 0.4371, 0.7594]], "relaxed_in": "r²SCAN+U+rVV10 (U = 1.7 eV on Mn)", "starting_structure": "a measured one from the Crystallography Open Database"}, "values": {"r²SCAN_gap_without_the_coupling_eV": 4.01, "r²SCAN_gap_with_the_coupling_eV": 4.0, "valence_top_at": "near k = (0.4, 0.02, 0.06)", "conduction_bottom_at": "Γ", "valence_spin_splitting_meV": 3, "conduction_spin_splitting_meV": 0, "conduction_spin_splitting_coefficient_α_eV_Å": "under 0.05"}, "ground_state": {"method": "r²SCAN+U+rVV10", "program": "dft", "energy_above_hull_meV_per_atom": 664, "magnetic_order": "none"}, "notes_on_the_results": {"notes": ["Without the coupling, neither edge is a threefold level that lies clear of the other bands, so no split-off energy is given.", "Spins at the valence edge: the band's two branches lie 3.0 meV apart. The edge is a valley away from the k-points at which time reversal makes them meet, so it has no linear coefficient.", "Spins at the conduction edge: the band's two branches lie within 1 meV of each other. Near Γ they have no splitting that is linear in k, or one with a coefficient under 0.05 eV Å. The fit gives about 0.007, which is too small to be resolved here.", "The remaining notes are on the crystal's structure and ground state.", "Its volume ends 6% smaller than in the measured structure from which it began. The calculation leaves out thermal and zero-point expansion."]}, "run_times": {"this_property": ["r²SCAN single point (28 atoms, 20 k-points): 14 s on 4 vCPUs (AMD EPYC).", "r²SCAN single point (28 atoms, 96 k-points): 16 s on 16 vCPUs (AMD EPYC).", "r²SCAN single point with band energies (28 atoms, 20 k-points, bands at 33 k-points): 16 s on 16 vCPUs (AMD EPYC).", "r²SCAN single point with band energies (28 atoms, 20 k-points, bands at 12 k-points): 22 s on 4 vCPUs (AMD EPYC).", "r²SCAN+SOC single point with band energies (28 atoms, 20 k-points, with a search for the band edges over many further k-points): 1.9 min on 16 vCPUs (AMD EPYC).", "Together these used 41 vCPU-minutes."]}}